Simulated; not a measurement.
{"formula": "KNOF2", "space_group": "Pnma", "property": "vacancy", "of": {"defect": "K vacancy", "charge": 0}, "method": {"name": "r²SCAN supercell, relaxed in a fixed cell", "program": "dft", "known_error": "In 25 pure metals the vacancy's energy was 0.3 eV from the measured one on average and up to 1.1 eV off, and five vacancies other than O's in compounds with a gap were 0.2 to 1.1 eV too low; no alloy or metallic compound was checked, and of magnetic compounds only two oxides, whose O vacancies were 0.3 and 0.9 eV too high."}, "notes": ["It is in a supercell of 80 atoms that repeats every 11.8 Å.", "In the compound the chemical potential of K is at most its element's, and wherever it is lower, the vacancy costs less by as much.", "Only the neutral defect was calculated, though in a crystal with a gap a charged one may cost less.", "The remaining notes are on the crystal's structure and ground state.", "The gap in r²SCAN is typically 20 to 30% too narrow, by our tests."], "caution": "Some of these results are doubtful; see the notes after them.", "values": {"formation_energy_with_its_atom_put_in_its_element_eV": 6.8, "the_same_with_no_atom_moved_eV": 7.19, "element_as": "bcc K (space group Im-3m)", "change_of_net_moment_muB": 1.0}, "structure": {"cell": {"a": 6.838, "b": 6.279, "c": 7.309}, "sites": [["K", "4c", 0.1152, 0.25, 0.1172], ["N", "4c", 0.0191, 0.25, 0.7117], ["O", "4c", 0.0485, 0.25, 0.5628], ["F", "8d", 0.1739, 0.0186, 0.8156]], "relaxed_in": "r²SCAN", "starting_structure": "a calculated one from the Materials Project"}, "ground_state": {"method": "r²SCAN", "program": "dft", "energy_above_hull_meV_per_atom": 0, "magnetic_order": "none"}, "notes_on_the_results": {"notes": ["Relaxing moves the nearest atoms: 6 F by 0.21 Å outwards on average; 1 N by 0.15 Å outwards.", "The crystal's gap in r²SCAN is 3.77 eV, and the vacancy leaves 1.0 empty states about 0.1 eV above the valence band. Its filled levels lie up to about 0.1 eV above the valence band.", "Many real oxides, nitrides and halides trap a hole on one or two anions beside a cation's vacancy, and a functional without exact exchange tends to spread it. So such a vacancy's empty levels may lie much deeper in the gap, and nothing here shows that it is a shallow acceptor.", "A learned potential (PET-OMat) gave DFT its first guess, and found no other low minimum by pushing the atoms around this vacancy.", "The remaining notes are on the crystal's structure and ground state.", "The crystal's relaxation moved far from the starting structure."]}, "run_times": {"this_property": ["The learned potential PET-OMat, relaxations of a supercell with a vacancy (79 atoms, 1 defect position): 4.9 min on 16 vCPUs (AMD EPYC).", "r²SCAN relaxation in a fixed cell, 3 runs (4 k-points): from 34 s (79 atoms, 6 steps) to 2.5 min (79 atoms, spin-polarised, 8 steps) on 16 vCPUs (Intel Xeon), summing to 3.7 min.", "r²SCAN single point, 4 runs (79 atoms, spin-polarised): from 20 s (4 k-points) to 2.0 min (16 k-points) on 16 vCPUs, summing to 3.7 min.", "r²SCAN single point, 2 runs (20 atoms): 12 s (16 k-points) and 43 s (64 k-points) on 4 vCPUs (Intel Xeon).", "Together these used 3.4 vCPU-hours.", "Its runs, timed or not, include those on the perfect crystal, but not any shared ones behind its element's energy."]}}